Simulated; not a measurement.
{"formula": "BaCu6Ge2S8", "space_group": "Pbcm", "property": "point defect", "of": {"defect": "Ge vacancy", "site": ["Ge", "4c", 0.0082, 0.25, 0]}, "method": {"name": "HSE06 supercell at one k-point, with the atoms held where r²SCAN left them after a search in PBEsol, and corrected for its size", "program": "VASP 6.6.1, with our DFT code for the band gap and the permittivities, and pydefect 0.10.1 for the correction"}, "notes": ["The remaining notes are on the crystal's structure and ground state.", "r²SCAN puts Cu's and Ag's filled d levels too high, so such a compound's gap is typically 0.6 to 1.1 eV too narrow, and can close."], "caution": "Some of these results are doubtful; see the notes after them.", "values": {"host_band_gap_eV": 2.09, "stable_charges": [2, 1, -1, -2, -4], "further_charges_may_be_stable": true, "transition_levels": [{"charges": "+2/+1", "above_valence_band_eV": 0.17, "below_conduction_band_eV": 1.92}, {"charges": "+1/-1", "above_valence_band_eV": 0.5, "below_conduction_band_eV": 1.59}, {"charges": "-1/-2", "above_valence_band_eV": 0.8, "below_conduction_band_eV": 1.29}, {"charges": "-2/-4", "above_valence_band_eV": 1.97, "below_conduction_band_eV": 0.12}]}, "structure": {"cell": {"a": 6.109, "b": 11.979, "c": 17.485}, "sites": [["Ba", "4d", 0.0693, 0.2281, 0.25], ["Cu", "8e", 0.0517, 0.0042, 0.6285], ["Cu", "8e", 0.4424, 0.5926, 0.5469], ["Cu", "8e", 0.4924, 0.2059, 0.1247], ["Ge", "4c", 0.0082, 0.25, 0], ["Ge", "4d", 0.4566, 0.9573, 0.25], ["S", "4d", 0.1903, 0.4962, 0.25], ["S", "4d", 0.4219, 0.7716, 0.25], ["S", "8e", 0.2251, 0.63, 0.0556], ["S", "8e", 0.2285, 0.1656, 0.584], ["S", "8e", 0.3128, 0.0269, 0.1404]], "relaxed_in": "r²SCAN", "starting_structure": "a calculated one from the Materials Project"}, "ground_state": {"method": "r²SCAN", "program": "our DFT code", "energy_above_hull_meV_per_atom": 24, "magnetic_order": "none"}, "notes_on_the_results": {"notes": ["Charges from +2 to −4 were calculated, in a supercell of 136 atoms whose images lie 12.2 Å apart. There, at one mean-value k-point, away from Γ, VASP relaxed 46 defect structures with PBEsol, and then, with r²SCAN, the best at each charge that the defect held. A relaxation stops, often at its first step in the second functional, once it is predicted to gain under 4 meV more in the first or 8 meV in the second, and that gain is counted. One that runs out of steps may have up to 50 meV left. The size correction (after Kumagai and Oba) uses a static permittivity of 11.2 to 12.6 by axis. Of two sites it is on the one that is lowest at a charge of −4, by 0.72 eV in PBEsol. Its other charges were started only there, and on another site its levels may differ.", "VASP then ran HSE06 on seven of the defect's structures and on the perfect cell, with the atoms held. Those are the states that were stable in r²SCAN or might become so, and the hybrid hasn't tested any other charge. The valence-band top is the perfect cell's highest level, moved by r²SCAN's step from its k-point to the true top, and the gap of 2.1 eV is HSE06's by our DFT code.", "As the Fermi level rises through the gap, the defect's charge goes from +2 to +1, then −1, then −2, then −4. (+2/+1) lies 0.17 eV above the valence-band top and 1.92 eV below the conduction-band bottom. (+1/−1) lies 0.50 eV above the valence-band top and 1.59 eV below the conduction-band bottom. It takes more than one electron at once, but there the charge 0 lies 0.06 eV higher, so near that a negative U isn't shown. (−1/−2) lies 0.80 eV above the valence-band top and 1.29 eV below the conduction-band bottom. (−2/−4) lies 1.97 eV above the valence-band top and 0.12 eV below the conduction-band bottom. It takes more than one electron at once (negative U), and there the charge −3 lies 0.13 eV higher.", "Counting from the valence-band top, the study from r²SCAN's energies, in the same gap, has (+2/−1) unsettled at 0.14 eV; (−1/−2) at 1.31 eV. Not all of that study's levels are settled.", "At a charge of −4, its 4 nearest S (at first 2.24 Å away) move about 0.05 Å outwards. At a charge of −2, one Cu atom nearby moves 3.6 Å, into the empty site, and then has 4 S at 2.21 to 2.28 Å. At a charge of −1, with one unpaired electron and 51% of the atoms' spin on one Cu and two S, one Cu atom nearby moves 3.5 Å, into the empty site, and then has 4 S at 2.20 to 2.28 Å. At a charge of +1, with one unpaired electron and 52% of the atoms' spin on one S and one Cu, one S atom nearby moves 2.0 Å, into the empty site, and then has 2 S at 2.10 Å. At a charge of +2, one S atom nearby moves 2.1 Å, into the empty site, and then has 2 S at 2.08 to 2.11 Å.", "At a charge of −2 or above, the vacancy's holes can bond the anions around it in many ways. So further starting structures brought those anions together, or moved one towards the empty site. The most promising new structures, if any, were also relaxed in r²SCAN, and count where it finds them clearly lower. A still lower one isn't ruled out. That near the valence-band top, and at so high a charge, (+2/+1) may not lie in the gap at all, given the error of the correction for the cell's size. That near the conduction-band bottom, and at so high a charge, (−2/−4) may not lie in the gap at all, given the error of the correction for the cell's size. Not every starting structure settled in the search for a distortion that traps a hole at a charge of −2, so a lower state at a charge of −1 may have been missed.", "At a charge of −2 and −1 it has in effect become Cu on Ge's site beside a vacancy of Cu. No barrier to that change was calculated, so a plain vacancy may persist, with other levels. Only the nearest neighbours are listed, so longer bonds may be left out.", "The study in r²SCAN has these doubts, which the hybrid hasn't tested. With the Fermi level at the conduction-band bottom, Cu on Ge's site and a distant vacancy of Cu together cost 1.5 eV less, so there this vacancy may turn into such a pair."], "on_the_method": {"known_error": "This sort of defect wasn't checked systematically, but donors' levels deeper than 0.1 eV were 0.3 eV from measured ones on average, and anion vacancies' 0.5 eV."}}, "run_times": {"this_property": ["Our DFT code, r²SCAN single point (68 atoms, 8 k-points): 21 s on 16 vCPUs (AMD EPYC).", "Our DFT code, HSE06 single point with band energies (68 atoms, 4 k-points, bands at 3 k-points): 11 min on 32 vCPUs (AMD EPYC).", "Our DFT code, r²SCAN single point with band energies (68 atoms, 20 k-points, bands at 4 k-points): 33 s on 16 vCPUs (AMD EPYC).", "Our DFT code, r²SCAN DFPT Γ-point phonons, permittivity and Born charges with their ground state (68 atoms, 24 k-points, further k-points of its own for the field's response): 22 min on 16 vCPUs (AMD EPYC).", "pydefect, finite-size charge corrections, 50 runs: 2 to 3 s each on 4 vCPUs, summing to 1.9 min.", "Its runs, timed or not, include those on the perfect crystal, and the semilocal search for the defect's structures."]}}